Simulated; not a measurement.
{"formula": "C15H10Cl2O", "space_group": "P-1", "property": "point defect", "of": {"defect": "H vacancy", "site": ["H", "2i", 0.3884, 0.8485, 0.2614]}, "method": {"name": "r²SCAN+rVV10 supercell at one k-point, searched from several starting structures in PBEsol, corrected for its size, and set against HSE06's band edges", "program": "VASP 6.6.1, with our DFT code for the band edges and the permittivity, our DFT code for the search for higher spins, and pydefect 0.10.1 for the correction"}, "notes": ["The remaining notes are on the crystal's structure and ground state.", "In a crystal of molecules, the gap in r²SCAN+rVV10 was typically 35 to 45% narrower than by G₀W₀ in our tests."], "caution": "Some of these results are doubtful; see the notes after them.", "structure": {"cell": {"a": 5.83, "b": 7.149, "c": 14.552, "alpha": 102, "beta": 95.1, "gamma": 93.11}, "sites": [["C", "2i", -0.0008, 0.206, 0.4623], ["C", "2i", 0.0163, 0.0714, 0.2918], ["C", "2i", 0.0684, 0.6373, 0.3773], ["C", "2i", 0.0838, 0.0309, 0.7951], ["C", "2i", 0.1025, 0.519, 0.2084], ["C", "2i", 0.114, 0.903, 0.6309], ["C", "2i", 0.152, 0.7069, 0.4679], ["C", "2i", 0.1977, 0.5436, 0.3025], ["C", "2i", 0.2217, 0.4368, 0.1338], ["C", "2i", 0.3099, 0.1116, 0.8071], ["C", "2i", 0.3416, 0.9827, 0.642], ["C", "2i", 0.4161, 0.477, 0.3202], ["C", "2i", 0.4365, 0.0878, 0.7297], ["C", "2i", 0.4381, 0.3744, 0.1539], ["C", "2i", 0.465, 0.6089, 0.7535], ["H", "2i", 0.0666, 0.4318, 0.8063], ["H", "2i", 0.1118, 0.3432, 0.6426], ["H", "2i", 0.1476, 0.4189, 0.0614], ["H", "2i", 0.1921, 0.134, 0.3009], ["H", "2i", 0.3332, 0.7016, 0.491], ["H", "2i", 0.2988, 0.664, 0.7401], ["H", "2i", 0.3849, 0.1904, 0.8759], ["H", "2i", 0.3884, 0.8485, 0.2614], ["H", "2i", 0.445, 0.9654, 0.583], ["H", "2i", 0.4928, 0.4909, 0.3922], ["O", "2i", 0.2112, 0.222, 0.4779], ["Cl", "2i", 0.0729, 0.9393, 0.1074], ["Cl", "2i", 0.4094, 0.7295, 0.9381]], "relaxed_in": "r²SCAN+rVV10", "starting_structure": "a measured one from the Crystallography Open Database"}, "values": {"host_band_gap_eV": 2.96, "stable_charges": [1, 0], "further_charges_may_be_stable": true, "transition_levels": [{"charges": "+1/0", "above_valence_band_eV": 0.79, "below_conduction_band_eV": 2.16}], "formation_energy_with_fermi_level_at_valence_band_top_eV": {"+1": 1.58, "0": 2.37, "-1": null}, "formation_energy_with_fermi_level_in_mid_gap_eV": 2.37, "growth_for_these_energies": {"chemical_potentials_from_elements_at_0_K_eV": {"H": -0.32}, "in_equilibrium_with": ["the phases into which the crystal would decompose, in its place", "elemental C", "solid CH₄ from the Materials Project", "solid HCl from the Materials Project"]}, "unpaired_electrons": {"+1": 0, "0": 1}, "capture_of_a_carrier": {"charge_before": 1, "captures": "electron", "zero_phonon_line_eV": 2.16, "relaxation_energy_eV": null, "mean_phonon_energy_meV": null, "huang_rhys_factor": null, "classical_barrier_to_nonradiative_capture_eV": null, "emission_peak_if_radiative_eV": null, "emission_width_at_300_K_eV": null}}, "ground_state": {"method": "r²SCAN+rVV10", "program": "our DFT code", "energy_above_hull_meV_per_atom": 218, "magnetic_order": "none"}, "notes_on_the_results": {"notes": ["Charges from +3 to −1 were calculated, in a supercell of 112 atoms whose images lie 9.0 Å apart. There, at one mean-value k-point, away from Γ, VASP relaxed eleven defect structures with PBEsol, and then, with r²SCAN+rVV10, the best at each charge that the defect held. A relaxation stops, often at its first step in the second functional, once it is predicted to gain under 4 meV more in the first or 8 meV in the second, and that gain is counted. One that runs out of steps may have up to 50 meV left. The size correction (after Kumagai and Oba) uses a static permittivity of 2.7 to 5.0 by axis. Of three sites it is on the one that is lowest at a charge of +1, by 0.72 and 1.64 eV in PBEsol. Its other charges were started only there, and on another site its levels may differ. Of the ten sites that H has, only three were calculated.", "Aligned by the mean electrostatic potential, HSE06's valence-band top lies 0.33 eV below r²SCAN+rVV10's, and its conduction-band bottom 0.37 eV above r²SCAN+rVV10's, whose gap is 2.26 eV with the supercell's settings. Unless it is said below, a deep level stays put while those edges move, so its depth changes by that edge's shift.", "It isn't known whether the defect can turn negative.", "At a charge of +1, one C atom nearby moves 1.1 Å towards the site, and then has 4 C at 1.48 to 1.62 Å, while 8 other C atoms move 0.6 to 0.8 Å. At a charge of 0, with one unpaired electron and 84% of the atoms' spin on five C, one C atom nearby moves 1.2 Å towards the site, and then has 4 C at 1.51 to 1.58 Å, while 5 other C atoms move 0.6 to 0.9 Å.", "By these energies the crystal can't form from Cl₂, H₂ and O₂ at 1000 K and 1 bar (−1.20 eV for Cl, −0.71 eV for H and −1.10 eV for O), so, of the growths that its competing phases allow, the one that needs the least of those gases is taken, whether or not it is the best. These energies put the crystal 218 meV per atom above its competing phases of other formulas, so it is taken as level with them, which narrows the chemical potentials' range or fixes them.", "Where a closed shell's last filled and first empty orbitals lay close in energy and were at least partly localised, our DFT code relaxed it in r²SCAN+rVV10 both without spin and as a triplet. For the charge of −1, where they lay 0.06 eV apart, the triplet puts an electron into the conduction band, and so isn't counted as a state of the defect; its total energy is 0.12 eV lower than the closed shell's. With the true, wider gap the defect might hold such a triplet, so the spin at −1 is unsure in r²SCAN+rVV10. No state with opposed spins and no net moment was sought.", "At a charge of +1 the defect can capture an electron from the conduction-band bottom, which frees 2.16 eV. The energy that the atoms then give to phonons is too sensitive to the small forces that were left on the initial structure, so it isn't given, and nor is what follows from it. Any error in HSE06's gap passes into these energies.", "A separate search, for the crystal's doping limits, found this defect lower at a charge of −1, though perhaps on another site. So a stable charge or a level may be missing or wrong here.", "No growth is in equilibrium with so unstable a crystal. Its own atoms' chemical potentials are on average 0.22 eV higher than those that are used, and one element's may be many times that, which would shift the formation energies, but not the levels.", "Only the nearest neighbours are listed, so longer bonds may be left out. HSE06 often makes so wide a gap too narrow, by a few tenths of an eV or, in the widest, by over 2 eV, so levels may lie further from one edge or both than is given, and one just inside the true gap may be missed. The edges' error also passes into the formation energies of charged states, and of those with a shallow or localised carrier.", "At some charges this defect may have a lower structure than the one that is described here, on this site or another. So the values that this is likeliest to change aren't given, and the others are for the structures that were found."], "on_the_method": {"known_error": "This sort of defect wasn't checked systematically, but donors' levels deeper than 0.1 eV were 0.4 eV from measured ones on average, and anion vacancies' 0.6 eV; formation energies were 0.5 eV off for Schottky and Frenkel pairs, nearly all in halides, and a like calculation of neutral oxygen vacancies was 0.8 eV off."}}, "run_times": {"this_property": ["Our DFT code, r²SCAN single point, 2 runs (56 atoms): 6 s (24 k-points) and 15 s (72 k-points) on 16 vCPUs (AMD EPYC).", "Our DFT code, r²SCAN single point with band energies, 3 runs (56 atoms): from 8 s (24 k-points, bands at 22 k-points) to 24 s (24 k-points, bands at 54 k-points) on 16 vCPUs, summing to 49 s.", "Our DFT code, HSE06 single point with band energies (56 atoms, 24 k-points, bands at 2 k-points): 7.2 min on 32 vCPUs (Intel Xeon).", "Our DFT code, r²SCAN DFPT Γ-point phonons, permittivity and Born charges with their ground state (56 atoms, 32 k-points, further k-points of its own for the field's response): 6.3 min on 16 vCPUs (Intel Xeon).", "pydefect, finite-size charge corrections, 12 runs: 2 to 5 s each on 4 vCPUs, summing to 33 s.", "Our DFT code, r²SCAN+rVV10 relaxation of a supercell's atoms, to compare its spins, 2 runs (111 atoms, 1 k-point): 4.7 min (4 steps) and 7.0 min (spin-polarised, 5 steps) on 4 vCPUs (Intel Xeon).", "Its runs, timed or not, include those on the perfect crystal, and any on an element, but not those behind its hull of competing phases."]}}